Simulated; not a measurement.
{"formula": "La5Pt2", "space_group": "C2/c", "property": "surface energy and work function", "of": {"face": "(1 0 0)", "termination": "La, with Pt at 1.88 Å beneath it as cut"}, "method": {"name": "r²SCAN on a slab", "program": "dft", "known_error": "In our r²SCAN tests on four faces of Fe and Ni, work functions were 0.25 to 1.0 eV too low, and Fe's mean surface energy matched measurement; other magnets' are untested."}, "notes": ["The slab was started in the crystal's magnetic order, and no other was tried at the face.", "The surface stress is rough: in our test on one face of a metal, it went from 0.8 to 1.9 N/m with the mesh and the thickness.", "The cut breaks 27.7 La–La (3.71 to 4.00 Å) and 7.9 La–Pt (3.46 Å) bonds per nm², for the two new faces together.", "The slab is bare and stoichiometric. A learned potential (PET-OMat) chose its cut and starting positions, from which r²SCAN relaxed it. A reconstruction may have been missed, and no other thickness was tried.", "The values leave out spin–orbit coupling."], "caution": "The crystal's structure or ground state is in some doubt; see the notes after the results.", "values": {"surface_energy_J_per_m2": 0.82, "work_function_eV": 2.53, "tensile_surface_stress_averaged_over_directions_N_per_m": 0.4, "outer_atoms_move_out_from_slab_middle_A": {"La": -0.16}}, "structure": {"cell": {"a": 17.659, "b": 6.857, "c": 7.366, "beta": 96.7}, "sites": [["La", "4e", 0, 0.0719, 0.25], ["La", "8f", 0.0934, 0.3966, 0.9239], ["La", "8f", 0.2172, 0.0665, 0.3234], ["Pt", "8f", 0.1099, 0.1952, 0.5807]], "relaxed_in": "r²SCAN", "starting_structure": "a calculated one from the Open Quantum Materials Database", "slab": {"atoms": 28, "thickness_A": 17.5, "surface_cell": {"a": 6.86, "b": 7.37, "gamma": 90.0}}}, "ground_state": {"method": "r²SCAN", "program": "dft", "energy_above_hull_meV_per_atom": 16, "magnetic_order": "ferromagnetic", "kind_of_order_is_decided_in_this_method": false}, "notes_on_the_results": {"notes": ["The remaining notes are on the crystal's structure and ground state.", "The magnetic order is undecided, since a rougher run with opposed spins, which are slight within the atomic spheres, ended near or below parallel spins and wasn't followed up. DFT often gives a metal weak moments that the real one lacks, so this one's may not be real."]}, "run_times": {"this_property": ["The learned potential PET-OMat, first guess at the structure, which DFT may not use (14 atoms): 8 s on 4 vCPUs (Intel Xeon).", "The learned potential PET-OMat, screening and relaxations of candidate slabs, 3 runs (at most 96 atoms): from 68 s (1 face) to 4.7 min (15 faces) on 16 vCPUs (AMD EPYC), summing to 7.0 min.", "r²SCAN relaxation in a fixed cell, 3 runs (28 atoms, spin-polarised, cell with vacuum): from 2.9 min (30 k-points, 4 steps) to 8.5 min (24 k-points, 7 steps) on 16 vCPUs (AMD EPYC), summing to 16 min.", "r²SCAN single point, 6 runs (spin-polarised): from 4.7 min (28 atoms, 48 k-points, cell with vacuum) to 9.4 min (14 atoms, 528 k-points) on 16 vCPUs (AMD EPYC), summing to 36 min.", "Together these used 16 vCPU-hours.", "These runs were for 3 cuts of its faces together."]}}